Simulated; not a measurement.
{"formula": "Na4AgF5", "space_group": "Immm", "property": "point defect", "of": {"defect": "Ca on Na's site", "site": ["Na", "4i", 0, 0, 0.2043]}, "method": {"name": "r²SCAN supercell at one k-point, searched from several starting structures in PBEsol, relaxed in VASP, given its energies by single points in our DFT code, corrected for its size, and set against HSE06's band edges", "program": "VASP 6.6.1 for the supercells' structures, with our DFT code for their energies, our DFT code for the band edges and the permittivity, and pydefect 0.10.1 for the correction", "known_error": "Twenty donors' levels were 0.15 eV from measured ones on average, but the seven deeper than 0.1 eV were 0.4 off and the worst 1.4; formation energies were 0.5 eV off for Schottky and Frenkel pairs, nearly all in halides, and a like calculation of neutral oxygen vacancies was 0.8 eV off. All those tests but the oxygen vacancies' had VASP's energies for the supercells, and not our DFT code's. The cells weren't relaxed again in our DFT code, which would usually change the energies only slightly."}, "notes": ["Charges from +1 to −1 were calculated, in a supercell of 60 atoms whose images lie 9.8 Å apart. There, at one mean-value k-point, away from Γ, VASP relaxed twelve defect structures with PBEsol, and then, with r²SCAN, the best at each charge that the defect held. A relaxation stops, often at its first step in the second functional, once it is predicted to gain under 4 meV more in the first or 8 meV in the second, and that gain is counted. One that runs out of steps may have up to 50 meV left. The size correction (after Kumagai and Oba) uses a static permittivity of 5.4 to 6.7 by axis. Of two sites it is on the one that is lowest at a charge of +1, by 0.04 eV in PBEsol. Its other charges were started only there, and on another site its levels may differ.", "F₂ is taken as no richer than at 1000 K and 1 bar, and all else is at 0 K.", "The remaining notes are on the crystal's structure and ground state.", "r²SCAN puts Cu's and Ag's filled d levels too high, so such a compound's gap is typically 1 to 2 eV too narrow, and can close."], "caution": "Some of these results are doubtful; see the notes after them.", "values": {"host_band_gap_eV": 3.68, "stable_charges": [1, 0], "further_charges_may_be_stable": true, "transition_levels": [{"charges": "+1/0", "above_valence_band_eV": null, "below_conduction_band_eV": null}], "formation_energy_with_fermi_level_at_valence_band_top_eV": {"+1": 0.26, "0": null}, "formation_energy_with_fermi_level_in_mid_gap_eV": 2.1, "growth_for_these_energies": {"favours_the_defect": "most", "chemical_potentials_from_elements_at_0_K_eV": {"Ca": -8.87, "Na": -3.97}, "in_equilibrium_with": ["the phases into which the crystal would decompose, in its place", "solid NaF from the Materials Project", "solid NaAgF₂ (structure by analogy)", "solid CaF₂ from the Materials Project", "solid NaAg₄F₄ from our own calculations"]}, "unpaired_electrons": {"+1": 0, "0": 1}}, "structure": {"cell": {"a": 3.266, "b": 4.675, "c": 16.746}, "sites": [["Na", "4i", 0, 0, 0.2043], ["Na", "4i", 0, 0, 0.3977], ["Ag", "2a", 0, 0, 0], ["F", "2d", 0.5, 0, 0.5], ["F", "4j", 0.5, 0, 0.1116], ["F", "4j", 0.5, 0, 0.3012]], "relaxed_in": "r²SCAN", "starting_structure": "a calculated one, made by putting other elements into a structure from the Materials Project or the Crystallography Open Database and relaxing it with the learned potential PET-OMat"}, "ground_state": {"method": "r²SCAN", "program": "our DFT code", "energy_above_hull_meV_per_atom": 15, "magnetic_order": "none"}, "notes_on_the_results": {"notes": ["Aligned by the mean electrostatic potential, HSE06's valence-band top lies 1.03 eV below r²SCAN's, and its conduction-band bottom 0.46 eV above r²SCAN's, whose gap is 2.19 eV with the supercell's settings. Unless it is said below, a deep level stays put while those edges move, so its depth changes by that edge's shift.", "The formation energies and levels are from single points in our DFT code with r²SCAN, at the same k-point, on the structures that VASP relaxed: the perfect cell's and the defect's at charges of +1 and −1, and also as the trapped electron distorts it. The elements' energies are our DFT code's too, as the chemical potentials are. The structures, the spins, the orbitals that decide which states count and the relaxation that follows a capture are VASP's. So are r²SCAN's own gap and band edges above.", "It isn't known whether the defect can turn negative.", "At a charge of +1, it has 6 F at 2.22 to 2.27 Å, where Na had 6 F at 2.25 to 2.34 Å. At a charge of 0 the defect has the localised electron. It is shared by two Ag, which close from 3.29 to 2.77 Å and hold 29% and 25% of its orbital.", "These energies put the crystal 15 meV per atom above its competing phases of other formulas, which is within the functional's error, so it is taken as level with them, which narrows the chemical potentials' range or fixes them.", "The following capture's numbers are only for information, and aren't settled, since the energy of one of its two charges isn't. At a charge of 0 the defect can capture a hole from the valence-band top, which frees 2.68 eV. The atoms then move, by 4.5 amu^½ Å in mass-weighted distance, and give 1.18 eV to phonons, so the emission peaks at 1.50 eV. Of that relaxation, 0.57 eV is the correction for the cell's size, mostly for the ions' polarisation beyond it. The motion and its forces are only those within the cell. By the forces that set off that motion, the phonons' mean energy is 37 meV, and so the Huang–Rhys factor is 32. That makes the band 0.49 eV wide at half its height in the cold, and 0.63 eV at 300 K. The two states' parabolas cross 0.47 eV up, which is the classical barrier to capture without light. Any error in HSE06's gap passes into these energies.", "At a charge of −1 the extra electrons spread widely from each of the search's usual starting structures that settled in PBEsol, whose conduction band lies too low. So four distorted starting structures were relaxed again at a k-point where that band lies 0.51 eV higher. None gave a settled structure with those electrons localised in the gap. A DX centre isn't ruled out.", "At a charge of 0 the electron is loosely trapped. In our tests such ones came out up to 1.1 eV deeper than in HSE06, so that charge's energy and levels aren't settled.", "These numbers aren't settled, and are only for information. With the Fermi level at the valence-band top, the formation energy came out at 2.94 eV at a charge of 0. A localised carrier's energy is from an orbital of the distorted cell without it, and moves with its band edge from r²SCAN to HSE06. Counted from the valence-band top, the runs put the level (+1/0) at 2.68 eV.", "Only the nearest neighbours are listed, so longer bonds may be left out. HSE06 often makes so wide a gap too narrow, by a few tenths of an eV or, in the widest, by over 2 eV, so levels may lie further from one edge or both than is given, and one just inside the true gap may be missed. The edges' error also passes into the formation energies of charged states, and of those with a shallow or localised carrier."]}, "run_times": {"this_property": ["Our DFT code, r²SCAN single point (10 atoms, 80 k-points): 6 s on 4 vCPUs (Intel Xeon).", "Our DFT code, HSE06 single point with band energies (10 atoms, 100 k-points, bands at 1 k-point): 17 s on 16 vCPUs (AMD EPYC).", "Our DFT code, r²SCAN single point with band energies (10 atoms, 200 k-points, bands at 4 k-points): 12 s on 4 vCPUs (Intel Xeon).", "Our DFT code, r²SCAN DFPT Γ-point phonons, permittivity and Born charges with their ground state (10 atoms, 80 k-points, further k-points of its own for the field's response): 33 s on 16 vCPUs (Intel Xeon).", "pydefect, finite-size charge corrections, 15 runs: 1 to 3 s each on 4 vCPUs (AMD EPYC), summing to 33 s.", "Our DFT code, r²SCAN single point, 4 runs (60 atoms, 1 k-point): from 18 s (charged cell) to 28 s on 4 vCPUs (Intel Xeon), summing to 91 s.", "Our DFT code, r²SCAN single point with band energies (10 atoms, 200 k-points, bands at 16 k-points): 11 s on 4 vCPUs (Intel Xeon).", "Its runs, timed or not, include those on the perfect crystal, and any on an element, but not those behind its hull of competing phases."]}}